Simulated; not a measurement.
{"formula": "Na2CaPaS4", "space_group": "P2/m", "property": "effective masses", "method": {"name": "r²SCAN without spin–orbit coupling or phonons, as the bare bands' conductivity masses, averaged over each edge's carriers at 300 K", "program": "The DFT code and BoltzTraP2 26.3.1"}, "notes": ["A carrier's mass is the harmonic mean over directions.", "The distance to the next band is the least at one k-point, among the states within 0.1 eV of the edge.", "The moments are held in their order, which a real crystal may have lost at 300 K. Another order, even of nearly the same energy, can halve or double a heavy mass.", "Values are capped at 50 mₑ. A heavier mass is only rough, and the interpolation's noise can make it far too light.", "In reality an actinide's 5f bands are much changed by spin–orbit coupling and by correlation, which are left out, so the figures for any edge that is made of them are only a rough guide.", "The remaining notes are on the crystal's structure and ground state.", "Few compounds of Pa have been made, so a missing competing phase is likelier than usual.", "A partly filled 5f shell has several states in r²SCAN, and a calculation can end in one that is up to 0.1 eV per atom above the lowest, with another gap and another ranking of the magnetic orders.", "r²SCAN puts the filled 5f levels of protactinium too high and the empty ones too low, so the real gap may be much wider than r²SCAN's.", "With spin–orbit coupling a gap in r²SCAN is usually too narrow, so it needn't be nearer the real one than the gap without.", "r²SCAN can choose the wrong magnetic order, or give one to a crystal that really has none."], "caution": "Some of these results are doubtful; see the notes after them.", "structure": {"cell": {"a": 6.994, "b": 4.085, "c": 6.992, "beta": 109.18}, "sites": [["Na", "1a", 0, 0, 0], ["Na", "1e", 0.5, 0.5, 0], ["Ca", "1f", 0, 0.5, 0.5], ["Pa", "1g", 0.5, 0, 0.5], ["S", "2m", 0.2546, 0, 0.7292], ["S", "2n", 0.265, 0.5, 0.2684]], "relaxed_in": "r²SCAN", "starting_structure": "a calculated one from the Alexandria database"}, "values": {"electron_mass_mₑ": 3.9, "electron_masses_by_direction_mₑ": {"along b": 2.2, "at 6° from [101]": 4.0, "at 6° from [10−1]": 17}, "electron_density_of_states_mass_mₑ": 4.0, "effective_density_of_conduction_states_at_300_K_per_cm3": 2e+20, "distance_to_the_next_conduction_band_of_its_spin_eV": 0.15, "hole_mass_mₑ": "over 50", "hole_masses_by_direction_mₑ": {"at 4° from c": "over 50", "along b": "over 50", "at 4° from the normal to the bc plane": "over 50"}, "hole_density_of_states_mass_mₑ": 25, "effective_density_of_valence_states_at_300_K_per_cm3": 3.1e+21, "distance_to_the_next_valence_band_of_its_spin_eV": 2.05}, "ground_state": {"method": "r²SCAN", "program": "dft", "energy_above_hull_meV_per_atom": 13, "magnetic_order": "antiferromagnetic"}, "notes_on_the_results": {"notes": ["Holes: 160 mₑ at 4° from c, 240 along b and 1000 at 4° from the normal to the bc plane, with a harmonic mean of 270. Their density-of-states mass, with all bands and valleys, is 24.9 mₑ. At the edge's own wavevector, the next band of its spin lies 2.18 eV lower. Among the states within 0.1 eV of the edge, that vertical distance falls to about 2.05 eV.", "The gap of these bands, 0.73 eV, is well under HSE06's, 2.06, so their edges may be other states than the real ones, or have other shapes.", "The magnetic cell is twice as large as the crystal's primitive cell. That folds the bands, so the next band can be the same one, brought from another wavevector.", "The remaining notes are on the crystal's structure and ground state.", "The ground state's moments on protactinium are the spins alone, without the orbital moments that spin–orbit coupling brings. The real moments on protactinium, and their order, may be quite different, or they may vanish."], "on_the_method": {"known_error": "We have no test on magnets or on bands as narrow as its electrons' and holes', whose masses depend strongly on the functional, and whose real carriers often hop as small polarons."}}, "run_times": {"this_property": ["r²SCAN single point with band energies, 5 runs (16 atoms, 120 k-points, spin-polarised): from 57 s (bands at 50 k-points) to 2.9 min (bands at 320 k-points) on 16 vCPUs (Intel Xeon), summing to 8.8 min.", "BoltzTraP2, band interpolation and Boltzmann transport (16 atoms, 10 bands, 436 irreducible k-points): 8 s on 4 vCPUs (AMD EPYC).", "Together these used 2.3 vCPU-hours."]}}